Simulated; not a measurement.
{"formula": "Nb4SnGeB2", "space_group": "P-6m2", "property": "electric field gradients and quadrupole couplings", "method": {"name": "r²SCAN", "program": "dft", "known_error": "In our tests on 74 crystals, 83 quadrupole couplings of various elements lay typically 10% from the measured ones, and within 25% four times in five, though small ones can be far off."}, "notes": ["The gradients are for atoms at rest. Vzz is the tensor's principal value of largest size. A coupling is the size of eQVzz/h, for the isotope's tabulated quadrupole moment Q (Stone, IAEA, INDC(NDS)-0833, 2021). A site's number counts its element's sites in the structure's order.", "Spin–orbit coupling is left out, which can move the gradients at and beside Sn. In our tests it moved some heavy elements' by next to nothing, and Bi's in Bi₂Se₃ by over half.", "At Nb1, Nb2, Sn and Ge, a coarser mesh of k-points may change the gradient by up to a quarter, or by 0.04 × 10²¹ V/m² where it is small.", "The remaining notes are on the crystal's structure and ground state.", "r²SCAN puts grey tin, the reference for Sn, about 0.1 eV per atom too far below white tin, the metal (against the real difference in Mehl et al., arXiv:2010.07168). So a metal's formation energy can be about 0.1 eV too high for each Sn atom, as our fit to measured intermetallics also finds, with a wide scatter. That changes its energy above the hull only where elemental Sn is a competing phase."], "structure": {"cell": {"a": 3.306, "c": 13.245}, "sites": [["Nb", "2g", 0, 0, 0.3558], ["Nb", "2h", "1/3", "2/3", 0.1704], ["Sn", "1a", 0, 0, 0], ["Ge", "1d", "1/3", "2/3", 0.5], ["B", "2i", "2/3", "1/3", 0.2626]], "relaxed_in": "r²SCAN", "starting_structure": "a calculated one from the Open Quantum Materials Database"}, "values": {"sites": {"Nb1": {"Vzz_1e21_V_per_m2": -0.08, "asymmetry": 0.0, "isotope": "93Nb", "quadrupole_coupling_size_MHz": 0.643, "highest_NQR_line_MHz": 0.107}, "Nb2": {"Vzz_1e21_V_per_m2": 2.46, "asymmetry": 0.0, "isotope": "93Nb", "quadrupole_coupling_size_MHz": 19.0, "highest_NQR_line_MHz": 3.17}, "Sn": {"Vzz_1e21_V_per_m2": -26.9, "asymmetry": 0.0}, "Ge": {"Vzz_1e21_V_per_m2": -13.1, "asymmetry": 0.0, "isotope": "73Ge", "quadrupole_coupling_size_MHz": 62.1, "highest_NQR_line_MHz": 10.4}, "B": {"Vzz_1e21_V_per_m2": -0.09, "asymmetry": 0.0, "Vzz_axis": "along c", "isotope": "11B", "quadrupole_coupling_size_MHz": 0.093, "highest_NQR_line_MHz": 0.046}}}, "ground_state": {"method": "r²SCAN", "program": "dft", "energy_above_hull_meV_per_atom": 102, "magnetic_order": "none"}, "notes_on_the_results": {"notes": ["By Löwdin's projections, B's p orbital along the axis of Vzz holds 0.91 electrons, and the two across it 0.86 each on average. These counts move charge from anions to cations, so they compare only between sites with like neighbours, and to about 0.03 electron. In our tests an imbalance of under 0.2 electron followed the gradient poorly."]}, "run_times": {"this_property": ["r²SCAN single point with electric field gradients (8 atoms, 4,375 k-points): 17 s on 16 vCPUs (AMD EPYC).", "r²SCAN single point with electric field gradients (8 atoms, 1,805 k-points): 24 s on 4 vCPUs (AMD EPYC).", "r²SCAN single point (8 atoms, 900 k-points): 24 s on 4 vCPUs (AMD EPYC).", "Together these used 7.7 vCPU-minutes."]}}